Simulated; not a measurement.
{"series": "The ions of M(OMe)4(AsH3), in the gas", "what_changes": "the central atom, M", "about": "These values are gathered from the members' own records, and the series may have further members that aren't given here. A pair of members is compared in the methods that have both. The methods disagree on it if two put it in opposite orders, each by more than any stated margin, and it's otherwise too close to tell if one is within that margin. Signs are counted likewise. A percentage is null where the mean size is within the margin. Agreement between methods doesn't show that they're right.", "quantities": [{"quantity": "the vertical ionisation energy, in eV", "methods_and_checks": ["Single points in PySCF, in a triple-zeta basis with diffuse functions (quadruple zeta for CCSD(T)), on ωB97X-D3(BJ) structures, with a shared spin–orbit shift and, unless the value is vertical, zero-point energy. A member may never have been made. The check that follows covers only the members that are marked as within it. On 24 measured vertical ionisation energies of transition metals' compounds (d⁰ and d¹⁰ halides and oxides, metallocenes and two carbonyls), ωB97M-V is off by a mean of 0.22 eV (2.3%), which passes the limit of 5% that was set beforehand, as do its trends."], "members": [{"member": "Ti(OMe)4(AsH3)", "ωB97M-V": 9.64, "PBE0-D3(BJ)": 9.06, "r²SCAN-D4": 8.64, "B2GP-PLYP-D3(BJ)": 9.59}, {"member": "Hf(OMe)4(AsH3)", "ωB97M-V": 9.31, "PBE0-D3(BJ)": 8.72, "r²SCAN-D4": 8.29, "B2GP-PLYP-D3(BJ)": 9.08}], "agreement": {"margin": 0.05, "all methods": {"on_each_member's_sign": {"agree": 2, "disagree": 0}, "on_each_pair's_order": {"agree": 1, "disagree": 0}}, "PBE0-D3(BJ) against ωB97M-V": {"on_each_member's_sign": {"agree": 2, "disagree": 0}, "on_each_pair's_order": {"agree": 1, "disagree": 0}, "mean_difference": -0.585, "mean_absolute_difference_as_percent_of_the_mean_size": 6.2, "mean_absolute_difference_in_changes_between_members_as_percent_of_their_mean_size": 3.0}, "r²SCAN-D4 against ωB97M-V": {"on_each_member's_sign": {"agree": 2, "disagree": 0}, "on_each_pair's_order": {"agree": 1, "disagree": 0}, "mean_difference": -1.01, "mean_absolute_difference_as_percent_of_the_mean_size": 10.7, "mean_absolute_difference_in_changes_between_members_as_percent_of_their_mean_size": 6.1}, "B2GP-PLYP-D3(BJ) against ωB97M-V": {"on_each_member's_sign": {"agree": 2, "disagree": 0}, "on_each_pair's_order": {"agree": 1, "disagree": 0}, "mean_difference": -0.14, "mean_absolute_difference_as_percent_of_the_mean_size": 1.5, "mean_absolute_difference_in_changes_between_members_as_percent_of_their_mean_size": 54.5}}}, {"quantity": "the adiabatic ionisation energy, in eV", "methods_and_checks": ["Single points in PySCF, in a triple-zeta basis with diffuse functions (quadruple zeta for CCSD(T)), on ωB97X-D3(BJ) structures, with a shared spin–orbit shift and, unless the value is vertical, zero-point energy. A member may never have been made. Each ion has the lowest form that any start reached. Other isomers weren't searched for, and may lie lower. The check that follows covers only the members that are marked as within it. On 23 measured adiabatic ionisation energies of transition metals' compounds (small oxides, carbonyls, Cp compounds and three monofluorides), ωB97M-V is off by a mean of 0.22 eV (2.9%), which passes the limit of 5% that was set beforehand, as do its trends."], "members": [{"member": "Ti(OMe)4(AsH3)", "note": "Ti(OMe)4(AsH3)⁺ has 1 stretched or broken Ti–As bond (4.60 Å), 1 stretched or broken As–H bond (2.33 Å) and 1 new O–H contact at a bonding distance (0.99 Å). Without the long bonds, its pieces are C4H13O4Ti (Hirshfeld charge +0.84) and AsH2 (Hirshfeld charge +0.16). So this value isn't comparable with an intact ion's.", "ωB97M-V": 7.17, "PBE0-D3(BJ)": 7.09, "r²SCAN-D4": 7.16, "B2GP-PLYP-D3(BJ)": 7.08}, {"member": "Hf(OMe)4(AsH3)", "note": "Hf(OMe)4(AsH3)⁺ has 1 stretched or broken As–H bond (2.88 Å) and 1 new O–H contact at a bonding distance (0.97 Å). So this value isn't comparable with an intact ion's.", "ωB97M-V": 7.27, "PBE0-D3(BJ)": 7.22, "r²SCAN-D4": 7.24, "B2GP-PLYP-D3(BJ)": 7.23}], "agreement": {"margin": 0.05, "all methods": {"on_each_member's_sign": {"agree": 2, "disagree": 0}, "on_each_pair's_order": {"agree": 1, "disagree": 0}}, "PBE0-D3(BJ) against ωB97M-V": {"on_each_member's_sign": {"agree": 2, "disagree": 0}, "on_each_pair's_order": {"agree": 1, "disagree": 0}, "mean_difference": -0.065, "mean_absolute_difference_as_percent_of_the_mean_size": 0.9, "mean_absolute_difference_in_changes_between_members_as_percent_of_their_mean_size": 30.0}, "r²SCAN-D4 against ωB97M-V": {"on_each_member's_sign": {"agree": 2, "disagree": 0}, "on_each_pair's_order": {"agree": 1, "disagree": 0}, "mean_difference": -0.02, "mean_absolute_difference_as_percent_of_the_mean_size": 0.3, "mean_absolute_difference_in_changes_between_members_as_percent_of_their_mean_size": 20.0}, "B2GP-PLYP-D3(BJ) against ωB97M-V": {"on_each_member's_sign": {"agree": 2, "disagree": 0}, "on_each_pair's_order": {"agree": 1, "disagree": 0}, "mean_difference": -0.065, "mean_absolute_difference_as_percent_of_the_mean_size": 0.9, "mean_absolute_difference_in_changes_between_members_as_percent_of_their_mean_size": 50.0}}}, {"quantity": "the adiabatic electron affinity, in eV", "methods_and_checks": ["Single points in PySCF, in a triple-zeta basis with diffuse functions (quadruple zeta for CCSD(T)), on ωB97X-D3(BJ) structures, with a shared spin–orbit shift and, unless the value is vertical, zero-point energy. A member may never have been made. Each ion has the lowest form that any start reached. Other isomers weren't searched for, and may lie lower. The check that follows covers only the members that are marked as within it. On 36 measured adiabatic electron affinities of transition metals' compounds (mostly oxides and carbonyls, with only two halides), ωB97M-V is off by a mean of 0.20 eV (9.8%), which passes the limit of 12% that was set beforehand, as do its trends."], "members": [{"member": "Ti(OMe)4(AsH3)", "note": "Ti(OMe)4(AsH3)⁻ has 1 stretched or broken Ti–As bond (4.02 Å). Without the long bond, its pieces are C4H12O4Ti (Hirshfeld charge -0.94) and AsH3 (Hirshfeld charge -0.06). So this value isn't comparable with an intact ion's.", "ωB97M-V": 0.64, "PBE0-D3(BJ)": 0.47, "r²SCAN-D4": 0.17, "B2GP-PLYP-D3(BJ)": 0.27}, {"member": "Hf(OMe)4(AsH3)", "note": "Hf(OMe)4(AsH3)⁻ has 1 stretched or broken As–H bond (2.16 Å) and 1 new Hf–H contact at a bonding distance (2.03 Å). So this value isn't comparable with an intact ion's.", "ωB97M-V": 0.07, "PBE0-D3(BJ)": 0.14, "r²SCAN-D4": 0.26, "B2GP-PLYP-D3(BJ)": -0.02}], "agreement": {"margin": 0.05, "all methods": {"on_each_member's_sign": {"agree": 1, "disagree": 0, "too_close_to_tell": 1}, "on_each_pair's_order": {"agree": 0, "disagree": 1}}, "PBE0-D3(BJ) against ωB97M-V": {"on_each_member's_sign": {"agree": 2, "disagree": 0}, "on_each_pair's_order": {"agree": 1, "disagree": 0}, "mean_difference": -0.05, "mean_absolute_difference_as_percent_of_the_mean_size": 33.8, "mean_absolute_difference_in_changes_between_members_as_percent_of_their_mean_size": 42.1}, "r²SCAN-D4 against ωB97M-V": {"on_each_member's_sign": {"agree": 2, "disagree": 0}, "on_each_pair's_order": {"agree": 0, "disagree": 1}, "mean_difference": -0.14, "mean_absolute_difference_as_percent_of_the_mean_size": 93.0, "mean_absolute_difference_in_changes_between_members_as_percent_of_their_mean_size": 115.8}, "B2GP-PLYP-D3(BJ) against ωB97M-V": {"on_each_member's_sign": {"agree": 1, "disagree": 0, "too_close_to_tell": 1}, "on_each_pair's_order": {"agree": 1, "disagree": 0}, "mean_difference": -0.23, "mean_absolute_difference_as_percent_of_the_mean_size": 64.8, "mean_absolute_difference_in_changes_between_members_as_percent_of_their_mean_size": 49.1}}}, {"quantity": "the peak of the total cross section for ionisation by electrons, in Å²", "methods_and_checks": ["The binary-encounter-Bethe (BEB) model, on PySCF's Hartree–Fock orbitals with its threshold moved to DFT's ionisation energy, or on G₀W₀'s levels from ωB97X-D3(BJ). Both have core potentials beyond Ne. On 1 measured peak cross section of a transition metal's compound, BEB on Hartree–Fock's levels is off by 0.30 Å² (2.0%), but that is too few to judge."], "members": [{"member": "Ti(OMe)4(AsH3)", "BEB on Hartree–Fock's levels": 24.7, "BEB on G₀W₀'s levels": 29.1}, {"member": "Hf(OMe)4(AsH3)", "BEB on Hartree–Fock's levels": 25.7, "BEB on G₀W₀'s levels": 29.9}], "agreement": {"BEB on G₀W₀'s levels against BEB on Hartree–Fock's levels": {"on_each_member's_sign": {"agree": 2, "disagree": 0}, "on_each_pair's_order": {"agree": 1, "disagree": 0}, "mean_difference": 4.3, "mean_absolute_difference_as_percent_of_the_mean_size": 17.1, "mean_absolute_difference_in_changes_between_members_as_percent_of_their_mean_size": 20.0}}}, {"quantity": "the mean static electronic polarisability, in Å³", "methods_and_checks": ["ωB97M-V without its VV10 term, in PySCF, with all electrons in x2c-TZVPPall and diffuse functions. The polarisability is the electronic part alone, from the dipole in small static fields. The check that follows covers only the members that are marked as within it. On 16 measured polarisabilities (of hydrides, halides, three metallocenes and OsO4), ωB97M-V is off by a mean of 0.31 Å³ (3.6%), which passes the limit of 6% that was set beforehand, as do its trends."], "members": [{"member": "Ti(OMe)4(AsH3)", "ωB97M-V": 21.4}, {"member": "Hf(OMe)4(AsH3)", "ωB97M-V": 21.7}]}]}